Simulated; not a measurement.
{"formula": "La3ONS2", "space_group": "C2/m", "property": "doping limits", "method": {"name": "r²SCAN supercells of the charged native defects, at one k-point, corrected for their size, and set against HSE06's band edges", "program": "VASP 6.6.1, with our DFT code for the band edges and the permittivity, and pydefect 0.10.1 for the correction", "known_error": "Where two crystals' limits differed by 0.75 eV or more, the one with the lower value had reached the higher measured carrier density in 26 of 26 p-type pairs, mostly against three oxides, and 36 of 47 n-type ones, and in wide gaps the limits can be too hopeful by 0.7 eV or more."}, "notes": ["The limits are from vacancies of La, O, N and S; interstitial La, O, N and S; the antisites O on N, O on La, N on La, S on N, S on La, La on O, La on N, La on S, N on O and N on S. Net charges are in brackets, with any spin. With its electrons paired, each is taken at its usual charges, or, if it has none, at growing charges of both signs, up to one that is too great for it, and beyond 4 only as far as its ions' full charges lead. Unpaired electrons are tried where one of those states has a level for them. A listed state needn't be the defect's stable one anywhere in the gap, and at a high charge may include carriers that the host traps beside it. The supercell has 56 atoms, and its images lie 10.0 Å apart. There, at one mean-value k-point, away from Γ, VASP relaxed 223 defect structures with PBEsol, and then, with r²SCAN, each defect's best at each charge that it held. A relaxation stops, often at its first step in the second functional, once it is predicted to gain under 4 meV more in the first or 8 meV in the second, and that gain is counted. One that runs out of steps may have up to 50 meV left. The size correction (after Kumagai and Oba) uses a static permittivity of 15.0 to 19.7 by axis.", "A limit is the Fermi level at which the first of these native defects costs nothing, and says nothing of whether a dopant dissolves or is shallow.", "The remaining notes are on the crystal's structure and ground state.", "The gap in r²SCAN is typically 20 to 30% too narrow, by our tests."], "caution": "Some of these results are doubtful; see the notes after them.", "values": {"host_band_gap_eV": 2.93, "p_type_limit_above_valence_band_eV": 1.8, "n_type_limit_below_conduction_band_eV": 0.2, "growth_for_these_limits": "the best for each doping"}, "structure": {"cell": {"a": 15.88, "b": 4.091, "c": 10.07, "beta": 97.78}, "sites": [["La", "4i", 0.0447, 0, 0.2696], ["La", "4i", 0.2014, 0, 0.6706], ["La", "4i", 0.3854, 0, 0.0481], ["O", "4i", 0.4663, 0, 0.8565], ["N", "4i", 0.1013, 0, 0.8105], ["S", "4i", 0.2108, 0, 0.1552], ["S", "4i", 0.369, 0, 0.5235]], "relaxed_in": "r²SCAN", "starting_structure": "a calculated one, made by putting other elements into a structure from the Materials Project or the Crystallography Open Database and relaxing it with the learned potential PET-OMat"}, "ground_state": {"method": "r²SCAN", "program": "our DFT code", "energy_above_hull_meV_per_atom": 4, "magnetic_order": "none"}, "notes_on_the_results": {"notes": ["Aligned by the mean electrostatic potential, HSE06's valence-band top lies 0.47 eV below r²SCAN's, and its conduction-band bottom 0.16 eV above r²SCAN's, whose gap is 2.29 eV with the supercell's settings. The chemical potentials are bounded by the crystal's competing phases, calculated in our DFT code with r²SCAN at 0 K, and by N₂ and O₂ at 1000 K and 1 bar, with free energies from CODATA and the NIST-JANAF tables. Any lower form of its own formula is ignored. These energies put the crystal 4 meV per atom above its competing phases of other formulas, which is within the functional's error, so it is taken as level with them, which narrows the chemical potentials' range or fixes them.", "p-type limit: 1.80 eV, counted from the valence-band top into the gap. With the Fermi level there, O on N (+) costs nothing. This is with chemical potentials, counted from the elements at 0 K, of −2.03 eV for La, −5.00 eV for O, −1.03 eV for N and −3.23 eV for S, in equilibrium with N₂ gas at 1000 K and 1 bar, solid La₄N₂S₃ from the Materials Project, solid La₂O₂S from the Materials Project and solid LaN from our own calculations. The limit depends on how stable solid LaN really is, for which only a predicted structure was used.", "In that growth, with the Fermi level at the valence-band top, the formation energies, in the order in which the donors would pin it, are −1.80 eV for O on N (+), −3.21 eV for the O vacancy (2+), −2.67 eV for the S vacancy (2+), −3.69 eV for the N vacancy (3+), −1.21 eV for the O vacancy (+, spin 1/2), −2.30 eV for the N vacancy (2+, spin 1/2), −5.06 eV for La on O (5+), −0.94 eV for the S vacancy (+, spin 1/2), −3.67 eV for La on O (4+, spin 1/2), −2.59 eV for interstitial La (3+), −4.27 eV for La on S (5+), −3.25 eV for La on S (4+, spin 1/2), −1.43 eV for La on S (3+, spin 1), −0.88 eV for interstitial N (3+), −0.48 eV for interstitial N (2+, spin 1/2), −0.20 eV for S on N (+), −0.40 eV for interstitial La (2+, spin 1/2), −0.08 eV for La on N (5+, spin 1/2), 0.10 eV for the N vacancy (+), 0.35 eV for La on O (3+), 0.76 eV for La on N (4+), 0.73 eV for La on S (2+, spin 1/2), 0.63 eV for interstitial N (+), 2.24 eV for La on N (3+, spin 3/2), 2.16 eV for La on O (2+, spin 1/2), 3.29 eV for N on La (2+), 5.08 eV for S on La (3+), 3.92 eV for La on N (2+, spin 1), 5.42 eV for S on La (2+, spin 1/2), 3.07 eV for La on S (+, spin 1), 4.28 eV for La on O (+, spin 1), 5.98 eV for La on N (+, spin 1/2), 6.20 eV for S on La (+) and 8.84 eV for O on La (+). For La on N (6+) there is only a rough estimate from PBEsol, by which it would pin the Fermi level later. O on N (+) has 4 La at 2.31 to 2.55 Å, where N had 4 La at 2.26 to 2.49 Å.", "n-type limit: 0.20 eV, counted from the conduction-band bottom into the gap. With the Fermi level there, N on O (−) costs nothing. This is with chemical potentials, counted from the elements at 0 K, of −0.96 eV for La, −5.73 eV for O, −2.16 eV for N and −3.91 eV for S, in equilibrium with solid La₄N₂S₃ from the Materials Project, solid La₂O₂S from the Materials Project, solid LaS from the Materials Project and solid La₃N₂S from OQMD.", "In that growth, with the Fermi level at the conduction-band bottom, the formation energies, in the order in which the acceptors would pin it, are −0.20 eV for N on O (−), 0.21 eV for N on S (−), 1.16 eV for interstitial O (2−), 2.05 eV for interstitial N (3−), 2.59 eV for the La vacancy (3−), 1.99 eV for interstitial S (2−), 5.83 eV for O on La (5−), 6.18 eV for N on La (5−, spin 1/2), 2.61 eV for interstitial N (2−, spin 1/2), 5.31 eV for N on La (4−), 4.64 eV for La on S (3−), 6.75 eV for O on La (4−, spin 1/2), 5.69 eV for N on La (3−, spin 1/2), 5.70 eV for S on La (3−), 3.84 eV for La on S (2−, spin 1/2), 4.13 eV for the La vacancy (2−, spin 1/2), 6.38 eV for O on La (3−), 2.18 eV for interstitial N (−), 5.80 eV for N on La (2−, spin 1), 6.63 eV for S on La (2−, spin 1/2), 3.54 eV for interstitial S (−, spin 1/2), 3.75 eV for La on S (−), 7.53 eV for O on La (2−, spin 1/2), 3.77 eV for interstitial O (−, spin 1/2), 4.78 eV for La on O (−), 6.36 eV for N on La (−, spin 1/2), 7.89 eV for S on La (−) and 8.81 eV for O on La (−, spin 1). Where a defect costs more at a greater charge, by these energies it never takes that charge with the Fermi level in the gap. N on O (−) has 4 La at 2.35 to 2.40 Å, where O had 4 La at 2.40 to 2.46 Å.", "HSE06 often falls short in a gap this wide. DD-RSH-CAM, a hybrid whose exact exchange follows the crystal's screening in r²SCAN, puts the band edges 3.4 eV apart, by our DFT code and without spin–orbit coupling. In oxides that is often 0.5 eV or more too wide. With its edges in place of HSE06's, the same defects would give a p-type limit of 2.05 eV and an n-type limit of 0.45 eV. In our tests on four oxides and nitrides, published n-type limits lay within about 0.2 eV of DD-RSH-CAM's, and three p-type ones between the two hybrids'.", "The S vacancy (3+), O on La (3+), O on La (2+), N on La (4+) and N on La (3+) are left out, since each doesn't hold that charge here, and takes electrons from the valence band or from distant atoms. The N vacancy (3−), the N vacancy (−), the N vacancy (2−), the S vacancy (2−), the S vacancy (−), N on La (6−), S on La (5−), S on La (4−), La on O (3−), La on O (2−), La on N (2−) and La on N (−) are left out, since each doesn't hold that charge here, and gives electrons to the conduction band or to distant atoms. Whether a defect holds a charge was tested only in PBEsol or r²SCAN, so a state that is left out might be held with the Fermi level between r²SCAN's band edge and HSE06's. One of the runs for La on S (5+) gave no usable energy, so a cheaper form may have been missed. A hole or an electron in a wide orbital that is made of a band's own states is taken to move with that band's edge from r²SCAN to HSE06. The formation energies above include that change, which is 0.47 eV for interstitial O (−, spin 1/2), 0.16 eV for interstitial N (2−, spin 1/2), 0.16 eV for N on La (5−, spin 1/2) and 0.32 eV for La on S (3−)."]}, "run_times": {"this_property": ["Our DFT code, r²SCAN single point (14 atoms, 36 k-points): 15 s on 4 vCPUs (Intel Xeon).", "Our DFT code, HSE06 single point with band energies (14 atoms, 36 k-points, bands at 3 k-points): 3.4 min on 16 vCPUs (Intel Xeon).", "Our DFT code, r²SCAN single point with band energies (14 atoms, 60 k-points, bands at 4 k-points): 25 s on 4 vCPUs (Intel Xeon).", "Our DFT code, r²SCAN DFPT Γ-point phonons, permittivity and Born charges with their ground state (14 atoms, 60 k-points, further k-points of its own for the field's response): 52 s on 16 vCPUs (AMD EPYC).", "pydefect, finite-size charge corrections, 294 runs: 1 to 4 s each on 4 vCPUs, summing to 11 min.", "Our DFT code, r²SCAN DFPT permittivity and Born charges with their ground state (14 atoms, 60 k-points, further k-points of its own for the field's response): 32 s on 16 vCPUs (AMD EPYC).", "Our DFT code, RPA@r²SCAN dielectric matrix at one q-point with its ground state (14 atoms, 3 k-points, 1,352 empty bands, 150 eV screening cutoff): 25 s on 16 vCPUs (Intel Xeon).", "Our DFT code, DD-RSH-CAM single point (14 atoms, 36 k-points): 2.2 min on 16 vCPUs (Intel Xeon).", "Our DFT code, DD-RSH-CAM's screened stand-in single point with band energies (14 atoms, 36 k-points, bands at 3 k-points): 3.1 min on 16 vCPUs (Intel Xeon).", "Its runs, timed or not, include those on the perfect crystal, and any on an element, but not those behind its hull of competing phases."]}}